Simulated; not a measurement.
{"step": "Al(Me-amd)I* → Al(Me-amd)* + I*", "abbreviations": {"Me-amd": "N,N'-dimethylacetamidinate, C4H9N2"}, "face": "Al₃Sc(111)", "about": "Part of a network of reactions for the thermal atomic layer deposition of Al3Sc on itself. The slab was cut from the crystal at rev-vdW-DF2's lattice (a = 4.094 Å), and is 7.3 Å thick, with its lowest 50% of atoms held and Al and Sc outermost. In rev-vdW-DF2 it had the lowest surface energy of 9 endings of 5 low-index faces that aren't polar, each in its smallest cell, at chemical potentials midway between those of the film's equilibria with its two neighbouring solids. In rev-vdW-DF2's tests of this slab with Cl, CO and an adatom, a finer k-mesh than the energies' moved an energy of adsorption by up to 0.03 eV (2.3%), a wider cell (where the site was the same) by 0.04 eV (2.8%), and more held layers by 0.11 eV (7.6%), where the percentages are of those energies' mean size.", "method": "Plane-wave PAW DFT in our DFT code. rev-vdW-DF2 made the structures and vibrations, from starts that learned potentials proposed, and r²SCAN+rVV10, optB88-vdW and RPBE are single points on those structures. optB88-vdW is close kin to rev-vdW-DF2, so their agreement shows little, and RPBE has no dispersion, so it binds large fragments too weakly. A star marks what is adsorbed. Each fragment is alone in its cell on a clean face, where a film that grows is crowded and rough. Energies are electronic, with no zero-point energy unless they say so. The slab is Al48Sc16, with its lowest 32 atoms held, in a cell of 1.16 nm² by 27.5 Å, with a dipole correction. Its k-mesh is 2×2 shifted for structures and 3×3 shifted for energies, which are extrapolated from a Gaussian smearing of 0.2 eV. Each energy had a search for lower electronic states. rev-vdW-DF2's also tested for a magnet, and the other methods have spin only where it found one. Wavenumbers are with the slab held still, so by the reduced mass the stretch of a bond to one of its atoms is too low, by up to about half where that atom is much the lighter. Reactants and products are each at their lowest found, and apart, from runs that aren't among those timed here. Atoms count as bonded within 1.22 times the sum of their covalent radii plus 0.1 Å, and hollows of different stacking aren't told apart.", "search": "The learned potential PET-MAD began 18 scans and 40 guesses with the bonds half made, and refined the lowest, which it also tried at 24 other places. Another learned potential climbed from 32 copies of the lowest tops. DFT tried 4 of the lowest paths, and a lower one may exist. Moves between sites and conformers are taken to be faster than the step. One calculator jumped between all these structures, which is the likely cause of any warning on its trajectory's energy.", "known_errors": ["Against 15 barriers of small molecules on Ru, Rh, Ir and NiAl, derived from measurements (three are those of functionals that match molecular beams, one of them RPBE), the mean absolute error was 0.41 eV (46% of the mean size) in rev-vdW-DF2, 0.50 (55%) in r²SCAN+rVV10, 0.35 (39%) in optB88-vdW and 0.16 (18%) in RPBE. On average rev-vdW-DF2 put the 7 from the gas 0.56 eV (77%) too low, the 5 splittings on the surface 0.29 eV (31%) too low and the 3 recombinations 0.28 eV (22%) too high. In rev-vdW-DF2, 29 differences between them of over 0.2 eV (0.87 on average) were 58% off, and 86% had the right sign. So rev-vdW-DF2 missed our pass mark (0.2 eV and 25%, with differences under 50% off and 85% right in sign). RPBE met it. Trends between faces are barely tested. No measured case had a halogen, a precursor or a large ligand, or was on Mo or a silicide.", "In all 26 whole reactions that were checked against tabulated enthalpies (of metal halides, carbonyls and RuO₄), all four methods put the way from the gaseous precursor to the film too far uphill, by a mean 1.6 to 1.9 eV a molecule (47% to 57% of the mean size). Their spread doesn't show this error, and how it's shared among the steps is unknown.", "A random 162 steps were searched again on PET-MAD alone, about three times as hard and from another seed. In rev-vdW-DF2 its top was over 0.1 eV lower (about 14% of a typical barrier) in 24, and that much higher in 11. Only 10 of the lower ones were converged saddles that lead to the products, and those were at most 0.5 eV lower.", "As a test of the program alone, VASP made r²SCAN+rVV10 single points on the same structures for 1099 steps of smaller fragments without spin. Its barriers differed from our DFT code's by a mean 0.004 eV (0.6% of their mean size), and by at most 0.03."], "outcome": "The top is a saddle that was converged on DFT's forces, with a negative curvature along its mode. DFT relaxations from its two sides gave the structures before and after it. Those could stop at 0.05 eV/Å, so either may be a shelf and no true minimum.", "top_above_the_reactants_eV": {"rev-vdW-DF2": 0.15, "r²SCAN+rVV10": 0.14, "optB88-vdW": 0.17, "RPBE": -0.01, "range": "0.18 eV, 153% of their mean size (0.03 eV without RPBE)"}, "reaction_energy_eV": {"rev-vdW-DF2": 0.07, "r²SCAN+rVV10": -0.04, "optB88-vdW": 0.08, "RPBE": 0.11, "range": "0.15 eV, of values near zero (0.12 eV without RPBE)", "signs": "differ"}, "rates": {"about": "By transition-state theory, at kT/h over the highest in free energy of the top and the two sides, with no tunnelling, diffusion or count of equivalent paths. Where two fragments meet, a constant is per site, and is to be multiplied by both coverages. The adsorbate's atoms vibrate harmonically on a rigid slab, with imaginary modes and those under 50 cm⁻¹ raised to that, which understates the entropy of what is loosely bound.", "°C": [200, 300, 400], "forward": {"rev-vdW-DF2_zero_point_change_to_the_top_eV": -0.01, "rev-vdW-DF2_prefactor_over_the_top_at_300_°C_per_s": "7.9e+12", "log10_rate_constant_per_s": {"rev-vdW-DF2": [10.6, 10.8, 11.0], "r²SCAN+rVV10": [11.5, 11.7, 11.8], "optB88-vdW": [10.5, 10.7, 10.9], "RPBE": [10.1, 10.4, 10.6], "range": [1.4, 1.3, 1.2], "range_without_RPBE": [1.0, 1.0, 0.9]}}, "backward": {"rev-vdW-DF2_zero_point_change_to_the_top_eV": -0.04, "rev-vdW-DF2_prefactor_over_the_top_at_300_°C_per_s": "2.0e+14", "log10_rate_constant_per_s": {"rev-vdW-DF2": [13.0, 13.1, 13.1], "r²SCAN+rVV10": [12.7, 13.1, 13.1], "optB88-vdW": [13.0, 13.1, 13.1], "RPBE": [13.0, 13.1, 13.1], "range": [0.3, 0.0, 0.0], "range_without_RPBE": [0.3, 0.0, 0.0]}}}, "in_rev-vdW-DF2": {"apart": {"Al(Me-amd)I*": "Al to 2 Al and 1 Sc; I to 1 Sc", "Al(Me-amd)*": "Al to 3 Al and 1 Sc; N to 1 Sc", "I*": "I to 2 Al and 1 Sc"}, "along_the_path": {"before": {"eV_against_the_top_on_the_structures_mesh": -0.18, "parting_Al1–I17_Å": 2.66, "bonded": "Al to 2 Al and 1 Sc; I to 1 Sc"}, "top": {"eV_against_the_top_on_the_structures_mesh": 0.0, "parting_Al1–I17_Å": 3.25, "bonded": "Al to 3 Al and 1 Sc; I to 1 Sc"}, "after": {"eV_against_the_top_on_the_structures_mesh": -0.12, "parting_Al1–I17_Å": 4.22, "bonded": "Al to 3 Al; I to 2 Al and 1 Sc"}}, "at_the_top": {"bonds_to_the_slab_Å": {"Al1–Al(s)": [2.63, 2.66, 3.07], "Al1–Sc(s)": [3.25], "I17–Sc(s)": [2.9]}, "own_bonds_Å": {"Al1–N6": 1.93, "C2–N6": 1.44, "Al1–C7": 2.36, "N6–C7": 1.34, "C7–C8": 1.49, "Al1–N12": 1.94, "C7–N12": 1.34, "N12–C13": 1.44, "Al1–I17": 3.25}, "bader_charge_e": -0.41, "bader_charges_e": {"Al1": 1.08, "C2": 0.37, "N6": -1.38, "C7": 0.99, "C8": 0.02, "N12": -1.37, "C13": 0.37, "I17": -0.63}, "work_function_eV": {"clean": 4.43, "with_it": 3.39}, "d_band_centre_of_the_bonded_atoms_when_clean_eV": 1.95, "largest_move_of_a_slab_atom_Å": 0.23, "wavenumbers_cm-1": "59i 22 27 36 39 43 49 84 87 95 111 112 141 175 191 252 273 316 484 550 577 584 796 932 1009 1066 1085 1103 1123 1137 1255 1347 1381 1401 1416 1427 1438 1439 1442 1446 1502 1511 2894 2900 2943 2946 2951 2968 3000 3014 3052", "structure_Å": "Al1 0.00 0.00 1.96; C2 0.12 2.59 3.84; H3 1.10 2.98 4.18; H4 -0.19 3.18 2.96; H5 -0.62 2.77 4.64; N6 0.18 1.20 3.46; C7 0.45 0.17 4.27; C8 0.69 0.27 5.74; H9 -0.24 0.02 6.28; H10 1.46 -0.45 6.06; H11 0.99 1.28 6.03; N12 0.44 -0.97 3.58; C13 0.59 -2.29 4.13; H14 0.67 -3.01 3.31; H15 -0.28 -2.58 4.75; H16 1.50 -2.39 4.75; I17 -3.15 -0.49 2.62; Sc(s) -2.24 -1.26 -0.03; Al(s) 0.66 -1.39 -0.16; Al(s) -0.83 1.30 -0.21; Al(s) 2.06 1.20 0.02"}}, "notes": ["In RPBE the top lies below the reactants or the products, so the barrier is only the rise to the higher of those."], "run_times": ["a search for a fragment's poses with the learned potential PET-MAD (81 atoms): 703 s on 16 vCPUs (AMD EPYC).", "a search for a step's saddles with the learned potential PET-MAD (81 atoms): 1,699 s on 16 vCPUs (AMD EPYC).", "rev-vdW-DF2 search for a saddle and its ends in our DFT code, with the learned potential PET-MAD choosing the steps, 2 runs (81 atoms): 573 to 1,124 s each on 16 vCPUs (AMD EPYC).", "rev-vdW-DF2 relaxation of a slab in our DFT code (64 atoms): 17 s on 16 vCPUs (AMD EPYC).", "rev-vdW-DF2 single point on a slab in our DFT code, with a search for lower electronic states, 3 runs (64 to 81 atoms): 16 to 302 s each on 16 vCPUs (AMD EPYC).", "r²SCAN+rVV10 single point on a slab in our DFT code, with a search for lower electronic states, 2 runs (64 to 81 atoms): 87 to 254 s each on 16 vCPUs (AMD EPYC, Intel Xeon).", "optB88-vdW single point on a slab in our DFT code, with a search for lower electronic states, 2 runs (64 to 81 atoms): 23 to 43 s each on 16 vCPUs (AMD EPYC).", "RPBE single point on a slab in our DFT code, with a search for lower electronic states, 2 runs (64 to 81 atoms): 19 to 44 s each on 16 vCPUs (AMD EPYC).", "searches for saddles and their ends with a learned potential, and not DFT (81 atoms): 16 s on one shared H100.", "rev-vdW-DF2 force constants of an adsorbate by finite differences in our DFT code, 3 runs (81 atoms): 435 to 875 s each on 16 vCPUs (AMD EPYC)."]}